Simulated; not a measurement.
{"formula": "Zr0.625Ti0.375O2", "space_group": "P2_1/c", "property": "random alloy", "of": {"alloy": "Zr1-xTixO2", "x": 0.375}, "method": {"name": "r²SCAN on a special quasirandom cell of 120 atoms, at 0 K and without the entropy of mixing; the gap is HSE06's without spin–orbit coupling, self-consistent on one k-point, plus what a dense mesh adds in the end members, and with degenerate band edges averaged", "program": "The DFT code, and icet 4.0 for the arrangement"}, "notes": ["The distances are means over each shared site's 7 nearest atoms.", "The formation energy is relative to ω-Zr (lower in r²SCAN than its usual form), ω-Ti (lower in r²SCAN than its usual form) and O₂ molecules.", "The TiO₂ on the hull lies 14 meV per atom below its usual form, which is in space group P4_2/mnm (COD 9001681)."], "caution": "Some of these results are doubtful; see the notes after them.", "structure": {"cell": {"a": 5.032, "b": 5.075, "c": 5.298, "beta": 99.02}, "sites": [[{"Zr": 0.625, "Ti": 0.375}, "4e", 0.2273, 0.045, 0.2866], ["O", "4e", 0.0488, 0.7451, 0.543], ["O", "4e", 0.4407, 0.1885, 0.6368]], "relaxed_in": "r²SCAN", "starting_structure": "one between the relaxed ZrO2 and TiO2, both begun in the structure of ZrO2, which is a measured one from the Crystallography Open Database"}, "values": {"band_gap_eV": 4.36, "band_gap_with_spin_orbit_eV": 4.36, "gap_type": null, "bowing_at_this_x_eV": null, "end_members_gaps_in_this_structure_eV": {"ZrO2": 5.21, "TiO2": 3.84}, "mixing_energy_meV_per_atom": 26.2, "interaction_parameter_eV_per_shared_site": 0.335, "formation_energy_eV_per_atom": -3.545, "density_g_per_cm3": 5.32, "volume_Å3_per_atom": 11.13, "volume_above_vegards_law_percent": 1.5, "mean_nearest_neighbour_distances_Å": {"Zr–O": 2.15, "Ti–O": 2.08}}, "ground_state": {"method": "r²SCAN", "program": "dft", "energy_above_hull_meV_per_atom": 41}, "notes_on_the_results": {"notes": ["The valence top has only 47% of its weight at Γ and the conduction bottom has only 26% of its weight at Γ, unlike an end member's, so the gap counts as neither direct nor indirect. It may be narrower in a larger cell.", "The bowing has no value, since a band edge is unlike the end members'. Taken as they stand, the gaps would give 2.82 eV.", "That figure is of the gap at Γ, which is 5.61 eV in ZrO2 and 4.02 in TiO2.", "Among measured and predicted phases the hull is of ZrO2 (P2_1/c) and TiO2 (I4_1/amd), and lies 15 meV per atom below the end members in this structure, from which the mixing energy is taken.", "The structure is the supercell's average, in ZrO2's symmetry, and the atoms lie up to 0.42 Å from its sites. A learned potential took the relaxation's first steps, and DFT finished it."], "on_the_method": {"known_error": "In our tests on 35 oxides of early transition metals to which it gave over 4 eV, HSE06's gap was always wider than the measured one, mostly an edge of absorption, by 1.0 eV on average."}}, "run_times": {"this_property": ["r²SCAN single point, 5 runs (12 atoms): from 8 s (80 k-points) to 20 s (280 k-points) on 4 vCPUs, summing to 63 s.", "r²SCAN relaxation (12 atoms, 72 k-points, 5 steps): 11 s on 4 vCPUs (Intel Xeon).", "r²SCAN single point with band energies (12 atoms, 72 k-points, bands at 148 k-points): 6 s on 16 vCPUs (Intel Xeon).", "r²SCAN single point with band energies, 2 runs (12 atoms, 72 k-points): 5 s (bands at 31 k-points) and 10 s (bands at 10 k-points) on 4 vCPUs (Intel Xeon).", "The learned potential PET-MAD, first guess at the structure, which DFT may not use (12 atoms): 11 s on 4 vCPUs (AMD EPYC).", "r²SCAN relaxation, 2 runs (12 atoms): 14 s (48 k-points, 6 steps) and 19 s (90 k-points, 7 steps) on 4 vCPUs (AMD EPYC).", "r²SCAN relaxation (120 atoms, 2×2×2 k-mesh, 7 steps): 87 s on 16 vCPUs (AMD EPYC).", "r²SCAN single point, 2 runs (12 atoms): 7 s (80 k-points) and 15 s (320 k-points) on 4 vCPUs (AMD EPYC).", "r²SCAN single point with band energies, 2 runs: 6 s (12 atoms, 90 k-points, bands at 181 k-points) and 27 s (120 atoms, 1 k-point, bands at 4 k-points) on 16 vCPUs (AMD EPYC).", "r²SCAN single point with band energies, 3 runs (12 atoms): from 5 s (10 k-points, bands at 4 k-points) to 9 s (90 k-points, bands at 48 k-points) on 4 vCPUs (AMD EPYC), summing to 19 s.", "The learned potential PET-MAD, relaxations of the shaken end members, with the choice of their supercell (120 atoms): 88 s on 4 vCPUs (AMD EPYC).", "HSE06 single point with band energies, 4 runs (12 atoms, bands at 4 k-points): from 10 s (40 k-points) to 17 s (90 k-points) on 16 vCPUs (AMD EPYC), summing to 52 s.", "icet and the learned potential PET-MAD, search for a special quasirandom structure, and its relaxation to start DFT from (120 atoms): 2.7 min on 4 vCPUs (AMD EPYC).", "r²SCAN+SOC single point with band energies, 2 runs (12 atoms, 10 k-points, bands at 4 k-points): 9 to 11 s each on 4 vCPUs (AMD EPYC).", "HSE06 single point with unfolded bands (120 atoms, 1 k-point, bands at 4 k-points): 30 min on 16 vCPUs (AMD EPYC).", "Together these used 9.2 vCPU-hours.", "Its runs, timed or not, include those on its pure end members."]}}